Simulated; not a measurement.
{"formula": "Zr4Bi2AsP", "space_group": "P-3m1", "property": "relaxed structure and formation energy", "method": {"name": "r²SCAN", "program": "our DFT code", "known_error": "On compounds other than oxides and halides in our tests, it missed measured formation enthalpies by 0.06 eV per atom and volumes by 1.6% on average. Its competing phases and elements may have used any of our builds. Put on one zero, their energies agreed within 0.13 meV per atom in nine of ten, but about one magnetic run in fifty ended in another state."}, "notes": ["A learned potential took the relaxation's first steps, and DFT finished it. No distortion of lower symmetry was looked for, except any that an order of spins or orbitals brings, so the crystal may be unstable against one.", "The hull is built from a list of measured and predicted phases of these elements, in the same method. Most of those were relaxed by a learned potential and then loosely by DFT, which in a few left the potential's cell as it was.", "In our tests the cohesive energies of 22 transition metals missed by 0.4 eV per atom on average, and a compound carries its elements' errors in proportion.", "Without spin–orbit coupling, which lowers free atoms of Tl, Pb, Bi and Po, the cohesive energy is too high.", "The states at the Fermi level are averaged over about 0.1 eV.", "A label such as Zr1 counts that element's sites, in the structure's order.", "Our list of phases has no other structure of this formula, so none was compared."], "structure": {"cell": {"a": 3.914, "c": 13.606}, "sites": [["Zr", "2d", "1/3", "2/3", 0.1055], ["Zr", "2d", "1/3", "2/3", 0.4032], ["Bi", "2d", "1/3", "2/3", 0.7468], ["As", "1a", 0, 0, 0], ["P", "1b", 0, 0, 0.5]], "relaxed_in": "r²SCAN", "before_relaxation": {"source": "a calculated one from the Open Quantum Materials Database", "space_group": "P-3m1", "cell": {"a": 3.914, "c": 13.716}, "sites": [["Zr", "2d", "1/3", "2/3", 0.1054], ["Zr", "2d", "1/3", "2/3", 0.4038], ["Bi", "2d", "1/3", "2/3", 0.7463], ["As", "1a", 0, 0, 0], ["P", "1b", 0, 0, 0.5]]}}, "values": {"formation_energy_eV_per_atom": -1.043, "energy_above_hull_meV_per_atom": 2, "cohesive_energy_eV_per_atom": 5.24, "band_gap_eV": 0.0, "states_at_fermi_level_per_eV_per_atom": 0.28, "unenhanced_sommerfeld_coefficient_mJ_per_K2_per_mol_of_atoms": 0.65, "density_g_per_cm3": 8.18, "volume_Å3_per_atom": 22.56, "magnetic_order": "none", "formation_energy_with_spin_orbit_eV_per_atom": -1.031, "band_gap_with_spin_orbit_eV": 0.0, "states_at_fermi_level_with_spin_orbit_per_eV_per_atom": 0.27, "dimensions_of_bonding": 3, "is_polar": false, "nearest_neighbours_Å": {"Zr–P": 2.62, "Zr–As": 2.68, "Zr–Bi": 3.02}, "neighbours": {"Zr1": "3 As at 2.68 Å, 3 Bi at 3.02 Å and 3 Zr at 3.65 Å", "Zr2": "3 P at 2.62 Å, 3 Bi at 3.04 Å and 3 Zr at 3.47 Å", "Bi": "6 Zr (3 at 3.02 and 3 at 3.04 Å) [trigonal prism]", "As": "6 Zr at 2.68 Å [AsZr₆ octahedron, angles 86 to 94°]", "P": "6 Zr at 2.62 Å [PZr₆ octahedron, angles 83 to 97°]"}, "shortest_distances_of_other_pairs_Å": {"Bi–Bi": 3.91}, "lowest_mixture_of_other_formulas": [{"formula": "Zr2BiAs", "space_group": "P6_3/mmc", "share_of_atoms": 0.5, "formation_energy_eV_per_atom": -0.968, "structure_is_from": "OQMD"}, {"formula": "Zr2BiP", "space_group": "P6_3/mmc", "share_of_atoms": 0.5, "formation_energy_eV_per_atom": -1.121, "structure_is_by_analogy": true}], "energy_above_that_mixture_meV_per_atom": 2}, "notes_on_the_results": {"notes": ["The values with spin–orbit coupling rest on a further run, with no atom moved. All the others leave it out. In our tests on six compounds, our DFT code and VASP differed by 0.01 eV per atom on average in the coupling's effect on the formation energy. The coupling's change in the states at the Fermi level is only rough, above all near a band's edge, since its tetrahedra aren't corrected for the bands' curvature.", "Through its 3 As, Zr1 shares edges with 3 Zr, and corners with 9 Zr (Zr–As–Zr 94 to 180°). Through its 3 P, Zr2 shares edges with 3 Zr, and corners with 9 Zr (Zr–P–Zr 97 to 180°). That count leaves out Bi.", "The formation energy is relative to ω-Zr (lower in r²SCAN than its usual form), rhombohedral Bi, black As (not its usual form) and black P (measured enthalpies usually start from red P or else from white P, which lies higher).", "No lower state came from starting with parallel spins.", "It has no gap, as the valence and conduction bands overlap, by at least 0.66 eV.", "With spin–orbit coupling it has no gap, as the valence and conduction bands overlap by at least 0.58 eV. Without it there is none, as they overlap by at least 0.66 eV. The two overlaps come from different k-points, so a change in them needn't all be the coupling's."]}, "run_times": {"relaxation_and_ground_state": ["The learned potential PET-MAD, first guess at the structure, which DFT may not use (8 atoms): 13 s on 4 vCPUs (AMD EPYC).", "Our DFT code, r²SCAN single point (8 atoms, 72 k-points, spin-polarised): 13 s on 4 vCPUs (AMD EPYC).", "Our DFT code, r²SCAN relaxation (8 atoms, 225 k-points, 5 steps): 17 s on 4 vCPUs (AMD EPYC).", "Our DFT code, r²SCAN single point, 4 runs (8 atoms): from 7 s (225 k-points, light settings) to 17 s (676 k-points) on 4 vCPUs (AMD EPYC), summing to 48 s.", "Our DFT code, r²SCAN single point with band energies, 2 runs (8 atoms, 300 k-points): 8 s (bands at 178 k-points) and 14 s (bands at 524 k-points) on 16 vCPUs (AMD EPYC).", "Our DFT code, r²SCAN single point with band energies, 2 runs (8 atoms, 300 k-points): 13 s (bands at 33 k-points) and 15 s (bands at 42 k-points) on 4 vCPUs (AMD EPYC).", "Our DFT code, r²SCAN single point with density of states (8 atoms, 144 k-points, 1,152-point k-mesh for the density of states): 18 s on 4 vCPUs (AMD EPYC).", "Our DFT code, r²SCAN+SOC single point with density of states (8 atoms, 144 k-points, 1,152-point k-mesh for the density of states): 17 s on 16 vCPUs (AMD EPYC).", "Our DFT code, r²SCAN+SOC single point with band energies (8 atoms, 144 k-points, bands at 12 k-points): 9 s on 16 vCPUs (AMD EPYC).", "Together these used 22 vCPU-minutes."]}}